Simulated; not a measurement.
{"formula": "LaPdAl6", "space_group": "P4/mmm", "property": "plasma frequency and Fermi velocity", "method": {"name": "r²SCAN", "program": "The DFT code and BoltzTraP2 26.3.1", "known_error": "In our tests on 28 metals, its plasma frequencies missed the measured ones by 13% in the median and were mostly too high, most of all in the magnets Fe and FeSn, at 1.7 and 2.6 times the measured."}, "notes": ["BoltzTraP2 interpolated the bands from 792 irreducible k-points. The sums over the Fermi surface are at 300 K, without spin–orbit coupling. The plasma frequency is Drude's, unscreened. All electrons are taken to have one mean free path λ, which isn't calculated. Correlations that make electrons heavier are left out."], "values": {"plasma_frequency_eV": 4.2, "rms_fermi_velocity_1e5_m_per_s": 7.54, "resistivity_times_mean_free_path_1e-16_ohm_m2": 22.6, "lowest_plasma_frequency_eV": 3.47, "highest_plasma_frequency_eV": 4.52, "resistivity_times_mean_free_path_along_best_axis_1e-16_ohm_m2": 20.6, "resistivity_times_mean_free_path_along_worst_axis_1e-16_ohm_m2": 28.1}, "structure": {"cell": {"a": 4.326, "c": 8.338}, "sites": [["La", "1a", 0, 0, 0], ["Pd", "1b", 0, 0, 0.5], ["Al", "2h", 0.5, 0.5, 0.1505], ["Al", "4i", 0, 0.5, 0.3349]], "relaxed_in": "r²SCAN", "starting_structure": "a calculated one from the Alexandria database"}, "ground_state": {"method": "r²SCAN", "program": "dft", "energy_above_hull_meV_per_atom": 0, "magnetic_order": "none"}, "notes_on_the_results": {"notes": ["The plasma frequency is 4.52 eV in the ab plane and 3.47 along c, with a root mean square of 4.20. On their own k-mesh, these sums have 0.23 states per eV and atom at the Fermi level.", "The resistivity times λ is 20.6 × 10⁻¹⁶ Ω m² in the ab plane and 28.1 along c, with a harmonic mean of 22.6."]}, "run_times": {"this_property": ["r²SCAN single point with band energies, 2 runs (8 atoms, 294 k-points): 11 s (bands at 60 k-points) and 18 s (bands at 135 k-points) on 4 vCPUs (AMD EPYC).", "r²SCAN single point with band energies, 5 runs (8 atoms, 294 k-points): from 10 s (bands at 320 k-points) to 12 s (bands at 792 k-points) on 16 vCPUs (AMD EPYC), summing to 56 s.", "BoltzTraP2, band interpolation and Boltzmann transport, 4 runs (8 atoms, 4 bands): from 5 s (60 irreducible k-points) to 9 s (792 irreducible k-points) on 4 vCPUs (AMD EPYC), summing to 26 s.", "Together these used 19 vCPU-minutes."]}}